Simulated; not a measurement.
{"formula": "Cs3IO5", "space_group": "Cmcm", "property": "point defect", "of": {"defect": "Cl on O's site", "site": ["O", "8g", 0.1921, 0.7481, 0.25]}, "method": {"name": "r²SCAN supercell at one k-point, searched from several starting structures in PBEsol, relaxed in VASP, given its energies by single points in our DFT code, corrected for its size, and set against HSE06's band edges", "program": "VASP 6.6.1 for the supercells' structures, with our DFT code for their energies, our DFT code for the band edges and the permittivity, and pydefect 0.10.1 for the correction", "known_error": "Twenty donors' levels were 0.15 eV from measured ones on average, but the seven deeper than 0.1 eV were 0.4 off and the worst 1.4; formation energies were 0.5 eV off for Schottky and Frenkel pairs, nearly all in halides, and a like calculation of neutral oxygen vacancies was 0.8 eV off. All those tests but the oxygen vacancies' had VASP's energies for the supercells, and not our DFT code's. The cells weren't relaxed again in our DFT code, which would usually change the energies only slightly. A capture's relaxation and emission peak are more sensitive to that."}, "notes": ["Charges from +1 to −1 were calculated, in a supercell of 54 atoms whose images lie 9.7 Å apart. There, at one mean-value k-point, away from Γ, VASP relaxed twelve defect structures with PBEsol, and then, with r²SCAN, the best at each charge that the defect held. A relaxation stops, often at its first step in the second functional, once it is predicted to gain under 4 meV more in the first or 8 meV in the second, and that gain is counted. One that runs out of steps may have up to 50 meV left. The size correction (after Kumagai and Oba) uses a static permittivity of 7.9 to 9.3 by axis. Of three sites it is on the one that is lowest at a charge of +1, by 0.09 and 0.47 eV in PBEsol. Its other charges were started only there, and on another site its levels may differ.", "The remaining notes are on the crystal's structure and ground state.", "The gap in r²SCAN is typically 20 to 30% too narrow, by our tests."], "caution": "Some of these results are doubtful; see the notes after them.", "structure": {"cell": {"a": 9.696, "b": 8.817, "c": 9.321}, "sites": [["Cs", "4c", 0, 0.2008, 0.25], ["Cs", "8e", 0.2711, 0, 0], ["I", "4c", 0, 0.7415, 0.25], ["O", "4c", 0, 0.5339, 0.25], ["O", "8f", 0, 0.1685, 0.5722], ["O", "8g", 0.1921, 0.7481, 0.25]], "relaxed_in": "r²SCAN", "starting_structure": "a calculated one from the Materials Cloud three-dimensional crystals database, as copied in the data set Massive Atomic Diversity"}, "values": {"host_band_gap_eV": 3.98, "stable_charges": [1, 0, -1], "transition_levels": [{"charges": "+1/0", "above_valence_band_eV": 1.51, "below_conduction_band_eV": 2.47}, {"charges": "0/-1", "above_valence_band_eV": 2.42, "below_conduction_band_eV": 1.55}], "formation_energy_with_fermi_level_at_valence_band_top_eV": {"+1": 0.81, "0": 2.32, "-1": 4.75}, "formation_energy_with_fermi_level_in_mid_gap_eV": 2.32, "growth_for_these_energies": {"chemical_potentials_from_elements_at_0_K_eV": {"Cl": -2.89, "O": -0.89}, "in_equilibrium_with": ["solid Cs₅IO₆ (structure by analogy)", "solid CsCl from the Materials Project", "solid CsI from the Materials Project"]}, "unpaired_electrons": {"+1": 0, "0": 1, "-1": 0}, "capture_of_a_carrier": {"charge_before": -1, "captures": "hole", "zero_phonon_line_eV": 2.43, "relaxation_energy_eV": 0.98, "mean_phonon_energy_meV": 45, "huang_rhys_factor": 21.9, "classical_barrier_to_nonradiative_capture_eV": 0.53, "emission_peak_if_radiative_eV": 1.45, "emission_width_at_300_K_eV": 0.59}}, "ground_state": {"method": "r²SCAN", "program": "our DFT code", "energy_above_hull_meV_per_atom": 0, "magnetic_order": "none"}, "notes_on_the_results": {"notes": ["Aligned by the mean electrostatic potential, HSE06's valence-band top lies 0.86 eV below r²SCAN's, and its conduction-band bottom 0.34 eV above r²SCAN's, whose gap is 2.77 eV with the supercell's settings. These values leave out spin–orbit coupling, which hardly changes the ground state's gap. Unless it is said below, a deep level stays put while those edges move, so its depth changes by that edge's shift.", "The formation energies and levels are from single points in our DFT code with r²SCAN, at the same k-point, on the structures that VASP relaxed: the perfect cell's and the defect's at charges of +1, 0 and −1. The elements' energies are our DFT code's too, as the chemical potentials are. The structures, the spins, the orbitals that decide which states count and the relaxation that follows a capture are VASP's. So are r²SCAN's own gap and band edges above, and the energy by which the perfect crystal traps a carrier, which therefore compares only roughly with the energies here.", "At a charge of +1, it has 1 I at 2.55 Å, 3 O at 2.87 to 2.99 Å and 5 Cs at 3.02 to 3.52 Å, where O had 1 I at 1.86 Å, 3 O at 2.60 to 2.65 Å and 5 Cs at 3.01 to 3.31 Å, and lies 0.5 Å off the site. At a charge of 0, with one unpaired electron and 86% of the atoms' spin on two O and one I, it has 1 I at 2.79 Å, 5 Cs at 2.97 to 3.46 Å and 4 O at 3.19 to 3.35 Å, where O had 1 I at 1.86 Å, 3 O at 2.60 to 2.65 Å and 5 Cs at 3.01 to 3.31 Å, and lies 0.6 Å off the site. At a charge of −1, it has 1 I at 2.95 Å, 5 Cs at 3.01 to 3.40 Å and 4 O at 3.28 to 3.49 Å, where O had 1 I at 1.86 Å, 3 O at 2.60 to 2.65 Å and 5 Cs at 3.01 to 3.31 Å, and lies 0.8 Å off the site, and one Cs atom has moved 0.8 Å away from the defect's site.", "By these energies the crystal can't form from I₂ and O₂ at 1000 K and 1 bar (−1.06 eV for I and −1.10 eV for O), so the growth that needs the least of those gases is taken, whether or not it is the best.", "At a charge of −1 the defect can capture a hole from the valence-band top, which frees 2.43 eV. The atoms then move, by 5.4 amu^½ Å in mass-weighted distance, and give 0.98 eV to phonons, so the emission peaks at 1.45 eV. Of that relaxation, 0.39 eV is the correction for the cell's size, mostly for the ions' polarisation beyond it. The motion and its forces are only those within the cell. By the forces that set off that motion, the phonons' mean energy is 45 meV, and so the Huang–Rhys factor is 22. That makes the band 0.49 eV wide at half its height in the cold, and 0.59 eV at 300 K. The two states' parabolas cross 0.53 eV up, which is the classical barrier to capture without light. Any error in HSE06's gap passes into these energies. Stiff modes rule the phonons' mean energy, so the Huang–Rhys factor is a lower bound. The hole is taken from its band's edge, though by this method it first traps itself in this crystal, by 0.91 eV, which would lower the zero-phonon line by as much. In our tests in GaN, this method's emission peaks were 0.15 to 0.9 eV too low.", "The supercell's shape and volume were held, and the strain around this Cl reaches its images, so the formation energies may be too high or too low.", "By this method, the last electron at a charge of −1 is bound hardly more deeply, if at all, than one that traps itself in the perfect crystal, which gains 1.52 eV with its self-interaction avoided. So it may belong or pass to the host, and that charge may not be stable. Only the nearest neighbours are listed, so longer bonds may be left out. HSE06 often makes so wide a gap too narrow, by a few tenths of an eV or, in the widest, by over 2 eV, so levels may lie further from one edge or both than is given, and one just inside the true gap may be missed. The edges' error also passes into the formation energies of charged states, and of those with a shallow or localised carrier."]}, "run_times": {"this_property": ["Our DFT code, r²SCAN single point (18 atoms, 32 k-points): 17 s on 4 vCPUs (AMD EPYC).", "Our DFT code, HSE06 single point (18 atoms, 32 k-points): 71 s on 16 vCPUs (AMD EPYC).", "Our DFT code, r²SCAN single point with band energies (18 atoms, 64 k-points, bands at 4 k-points): 28 s on 4 vCPUs (AMD EPYC).", "Our DFT code, r²SCAN DFPT Γ-point phonons, permittivity and Born charges with their ground state (18 atoms, 36 k-points, further k-points of its own for the field's response): 55 s on 16 vCPUs (Intel Xeon).", "pydefect, finite-size charge corrections, 12 runs: 2 s each on 4 vCPUs, summing to 24 s.", "Our DFT code, r²SCAN single point, 4 runs (54 atoms, 1 k-point): from 14 s to 89 s (spin-polarised) on 4 vCPUs (Intel Xeon), summing to 3.5 min.", "Its runs, timed or not, include those on the perfect crystal, and any on an element, but not those behind its hull of competing phases."]}}